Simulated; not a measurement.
{"formula": "Sc14HfTi", "space_group": "Amm2", "property": "relaxed structure and formation energy", "method": {"name": "r²SCAN", "program": "dft", "known_error": "On alloys and other crystals with few anions or none in our tests, it missed measured formation enthalpies by 0.05 eV per atom and volumes by 1.5% on average. Its competing phases and elements may have used any of our builds. Put on one zero, their energies agreed within 0.13 meV per atom in nine of ten, but about one magnetic run in fifty ended in another state."}, "notes": ["A learned potential took the relaxation's first steps, and DFT finished it. No distortion of lower symmetry was looked for, except any that an order of spins or orbitals brings, so the crystal may be unstable against one.", "The values with spin–orbit coupling rest on a further run, with no atom moved and the spins started along c. All the others leave it out.", "The hull is built from a list of measured and predicted phases of these elements, in the same method. Most of those were relaxed by a learned potential and then loosely by DFT, which in a few left the potential's cell as it was.", "In our tests the cohesive energies of 22 transition metals missed by 0.4 eV per atom on average, and a compound carries its elements' errors in proportion.", "The states at the Fermi level are averaged over about 0.1 eV.", "A label such as Sc1 counts that element's sites, in the structure's order.", "The formation energy is relative to hcp Sc (ferromagnetic in r²SCAN, unlike the real metal; the moments lower that metal by about 40 meV per Sc atom), hcp Hf and ω-Ti (lower in r²SCAN than its usual form).", "Our list of phases has no other structure of this formula, so none was compared.", "r²SCAN can give a metal moments that are too large, or that the real one lacks, and can choose the wrong order."], "values": {"formation_energy_eV_per_atom": 0.029, "energy_above_hull_meV_per_atom": 31, "cohesive_energy_eV_per_atom": 4.19, "band_gap_eV": 0.0, "states_at_fermi_level_per_eV_per_atom": 0.88, "unenhanced_sommerfeld_coefficient_mJ_per_K2_per_mol_of_atoms": 2.07, "density_g_per_cm3": 3.67, "volume_Å3_per_atom": 24.19, "magnetic_order": "ferrimagnetic", "kind_of_order_is_decided_in_this_method": true, "net_moment_μB_per_formula_unit": 7.3, "formation_energy_with_spin_orbit_eV_per_atom": 0.029, "band_gap_with_spin_orbit_eV": 0.0, "states_at_fermi_level_with_spin_orbit_per_eV_per_atom": 0.9, "dimensions_of_bonding": 3, "is_polar": true, "nearest_neighbours_Å": {"Sc–Ti": 3.13, "Sc–Hf": 3.14, "Sc–Sc": 3.15}, "neighbours": {"Sc1, Sc2 and Sc5": "12 Sc at 3.25 to 3.32 Å [anticuboctahedron]", "Sc3": "1 Hf at 3.16 Å and 11 Sc at 3.19 to 3.31 Å [anticuboctahedron]", "Sc4": "1 Ti at 3.14 Å and 11 Sc at 3.18 to 3.33 Å [anticuboctahedron]", "Sc6": "8 Sc at 3.15 to 3.29 Å, 2 Ti at 3.25 and 3.30 Å and 2 Hf at 3.26 and 3.29 Å [anticuboctahedron]", "Sc7": "1 Ti at 3.13 Å, 1 Hf at 3.14 Å and 10 Sc at 3.15 to 3.33 Å [anticuboctahedron]", "Hf": "10 Sc at 3.14 to 3.29 Å and 2 Ti at 3.26 Å [anticuboctahedron]", "Ti": "10 Sc at 3.13 to 3.30 Å and 2 Hf at 3.26 Å [anticuboctahedron]"}, "lowest_mixture_of_other_formulas": [{"formula": "Sc", "share_of_atoms": 0.869}, {"formula": "HfTi2", "space_group": "P6/mmm", "share_of_atoms": 0.094, "formation_energy_eV_per_atom": -0.017, "structure_is_from": "OQMD"}, {"formula": "ScHf5", "space_group": "P-62m", "share_of_atoms": 0.037, "formation_energy_eV_per_atom": -0.006, "structure_is_from": "the Materials Project"}], "energy_above_that_mixture_meV_per_atom": 31}, "structure": {"cell": {"a": 10.459, "b": 6.518, "c": 11.356}, "sites": [["Sc", "2a", 0, 0, 0], ["Sc", "2a", 0, 0, 0.5002], ["Sc", "4c", 0.2547, 0, 0.1648], ["Sc", "4c", 0.2579, 0, 0.6635], ["Sc", "4d", 0, 0.2495, 0.7501], ["Sc", "4e", 0.5, 0.2478, 0.251], ["Sc", "8f", 0.2599, 0.2486, 0.4185], ["Hf", "2b", 0.5, 0, 0.0018], ["Ti", "2b", 0.5, 0, 0.4994]], "relaxed_in": "r²SCAN", "before_relaxation": {"source": "a calculated one from the Alexandria database", "space_group": "Amm2", "cell": {"a": 10.23, "b": 6.537, "c": 11.378}, "sites": [["Sc", "2a", 0, 0, 0], ["Sc", "2a", 0, 0, 0.5004], ["Sc", "4c", 0.2514, 0, 0.1656], ["Sc", "4c", 0.2566, 0, 0.6642], ["Sc", "4d", 0, 0.2493, 0.7506], ["Sc", "4e", 0.5, 0.2475, 0.2512], ["Sc", "8f", 0.2594, 0.2483, 0.4187], ["Hf", "2b", 0.5, 0, 0.0024], ["Ti", "2b", 0.5, 0, 0.4997]]}}, "run_times": {"relaxation_and_ground_state": ["The learned potential PET-MAD, first guess at the structure, which DFT may not use (16 atoms): 12 s on 4 vCPUs (AMD EPYC).", "r²SCAN single point (16 atoms, 24 k-points, spin-polarised): 10 min on 4 vCPUs (AMD EPYC).", "r²SCAN single point (16 atoms, 120 k-points, spin-polarised, light settings): 4.2 min on 16 vCPUs (AMD EPYC).", "r²SCAN relaxation (16 atoms, 108 k-points, spin-polarised, 5 steps): 48 s on 16 vCPUs (AMD EPYC).", "r²SCAN single point (16 atoms, 120 k-points, light settings): 34 s on 4 vCPUs (AMD EPYC).", "r²SCAN single point, 59 runs (spin-polarised): from 20 s (16 atoms, 120 k-points, light settings) to 2.6 min (32 atoms, 60 k-points, light settings) on 16 vCPUs, summing to 69 min.", "r²SCAN single point with band energies (16 atoms, 600 k-points, bands at 123 k-points, spin-polarised): 2.6 min on 16 vCPUs (AMD EPYC).", "r²SCAN single point with density of states (16 atoms, 75 k-points, 600-point k-mesh for the density of states, spin-polarised): 35 s on 16 vCPUs (AMD EPYC).", "r²SCAN+SOC single point with density of states (16 atoms, 75 k-points, 600-point k-mesh for the density of states): 2.6 min on 16 vCPUs (AMD EPYC).", "Together these used 22 vCPU-hours."]}}